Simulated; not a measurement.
{"formula": "AgAuIn2O4", "space_group": "P-6m2", "property": "band gap", "method": {"name": "HSE06, without phonons or spin–orbit coupling, but for the values that name the coupling", "program": "dft", "known_error": "In our tests on 80 compounds of Cu or Ag, HSE06 missed the measured gap by 0.35 eV on average, and was usually too narrow."}, "notes": ["The change that spin–orbit coupling makes to the gap is from HSE06 made self-consistent with it.", "The remaining notes are on the crystal's structure and ground state.", "r²SCAN puts Cu's and Ag's filled d levels too high, so such a compound's gap is typically 0.8 to 1.5 eV too narrow, and can close."], "structure": {"cell": {"a": 3.301, "c": 12.506}, "sites": [["Ag", "1a", 0, 0, 0], ["Au", "1d", "1/3", "2/3", 0.5], ["In", "2i", "2/3", "1/3", 0.2519], ["O", "2g", 0, 0, 0.1667], ["O", "2h", "1/3", "2/3", 0.336]], "relaxed_in": "r²SCAN", "starting_structure": "a calculated one from the Open Quantum Materials Database"}, "values": {"band_gap_eV": 0.73, "gap_type": "indirect", "valence_top_at": "L", "conduction_bottom_at": "Γ", "least_direct_gap_eV": 2.2, "least_direct_gap_at": "Γ", "band_gap_with_spin_orbit_eV": 0.59, "least_direct_gap_with_spin_orbit_eV": 1.94}, "ground_state": {"method": "r²SCAN", "program": "dft", "energy_above_hull_meV_per_atom": 19, "band_gap_eV": 0.0, "band_gap_with_spin_orbit_eV": 0.0, "magnetic_order": "none"}, "notes_on_the_results": {"notes": ["The structure was relaxed as a metal's, since r²SCAN leaves it no gap.", "The remaining notes are on the crystal's structure and ground state.", "Spin–orbit coupling takes the ground state's density of states at the Fermi level from 0.02 to 0.11 per eV per atom."]}, "run_times": {"this_property": ["HSE06 single point with band energies, 2 runs (8 atoms): 12 s (50 k-points, bands at 1 k-point) and 24 s (192 k-points, bands at 6 k-points) on 16 vCPUs (AMD EPYC).", "HSE06 single point (8 atoms, 192 k-points): 30 s on 16 vCPUs (AMD EPYC).", "HSE06+SOC single point with band energies (8 atoms, 50 k-points, bands at 1 k-point): 52 s on 16 vCPUs (AMD EPYC).", "Together these used 31 vCPU-minutes."]}}